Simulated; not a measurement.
{"step": "H in the N vacancy → the vacancy + H on a nearby anion, in a cell of charge +2", "site": "a vacancy of N", "place": "1.8 Å into the amorphous Si₃N₄ from interface 2, the N face, (000-1), of GaN under Si₃N₄", "stack": "Si₃N₄ on the polar faces of GaN", "series": ["the step H in the N vacancy → the vacancy + H on a nearby anion, in a cell of charge +2, at the N vacancy of amorphous Si₃N₄ in a stack of Si₃N₄ on the polar faces of GaN, by its depth at interface 2, the N face, (000-1), of GaN under Si₃N₄", "H in the N vacancy → the vacancy + H on a nearby anion, in a cell of charge +2, at the vacancy that N248 leaves in a stack of Si₃N₄ on the polar faces of Al₀.₂₅Ga₀.₇₅N, and in stacks of the same bonding, by the channel's share of Al"], "model": "The clean cell has 292 atoms and is 11.5 × 11.5 Å in the plane. It repeats 12 Å of GaN and 11 Å of amorphous Si₃N₄, with no vacuum. In the plane the GaN has r²SCAN's lattice constant (a = 3.184 Å). The film is one small network of about 3.0 g/cm³, which stands in for the glass. 10% of its atoms are H, which its band edges and permittivity leave out. Interface 1 has 13 Ga–N bonds to the film. Interface 2 has seven N–Si bonds to the film, with three threefold N atoms left unbonded to it. Both faces' bonding was chosen by counting electrons, to fill every bond and to offset the crystal's polarisation. In r²SCAN the highest filled level, which lies mostly on N in the film, is 0.4 eV over the channel's valence edge. The cell has one twofold N atom, five fourfold N atoms and one fivefold Si atom. The cell is one of 48 networks that were annealed by switching bonds under a model of springs, with 21 H atoms on chosen sorts of site. The learned potential PET-MAD relaxed the lowest, and r²SCAN chose among eight for a low energy, a clean gap, a small field in the channel and a usual density. The cell was aged until 47 anneals and pushes with PET-MAD proposed nothing that r²SCAN put 0.01 eV lower. r²SCAN then relaxed its atoms and its period. A real interface has many local structures, and this is only one.", "method": "Plane-wave PAW DFT in our DFT code, with waves that fade out about a cutoff of 510 eV and end at 561, the one k-point (¼, ¼, ¼) and 0.01 eV of Gaussian smearing. A model of springs sketched routes for this step, with its possible partners and the sides from which they meet. A learned potential followed those, and proposed 4 routes. The meta-GGA r²SCAN took a single point at each one's top, and relaxed the ends of each, with all atoms free in a fixed lattice. It ran a climbing-image nudged elastic band of five inner images on 2 of them, and the one with about the lowest top is given, with a preference for the named bonds and for low ends. The screened hybrid HSE06 then relaxed that route's ends and band again. The values in the double range-separated hybrid HISS are single points on HSE06's structures. A charge's periodic images are removed by this study's own solution of Komsa and Pasquarello's model for layered dielectrics. A band edge is the bulk's in the same functional, lined up by the potential in its layer. Every functional's start, top and end were solved with a search for lower electronic states. This is one step at one site of one model, and another mechanism can be lower. The energies have no vibrations, tunnelling or temperature.", "known_errors": "Against 10 measured activation energies of H₂'s reaction with dangling bonds and of the H's loss, with zero-point terms, HSE06 was 0.35 eV off on average (16% of their size). That missed our marks, but beat predicting no change between like cases. The others' mean misses were: HISS 0.36 eV (17%), r²SCAN 0.39 eV (18%). At the Si and Ge of a channel, its barriers counted from H₂ in the gas were on average 0.33 eV too low (21%), and its energies to free an H atom 0.48 eV too high (18%). Some of the measured barriers count from H₂ dissolved in the oxide, which could move that first error by 0.1 eV (6%) either way. Those are all in Si, SiGe, SiC or SiO₂, and no other material's, passivant's or step's energy was checked. In 162 cases drawn at random, a wider search from another seed found a top over 0.1 eV lower in r²SCAN for 11, by up to 1.05 eV (65% of its barrier). In 124 cases, VASP's r²SCAN barrier on the same structures differed by 0.01 eV on average (0.9%).", "notes": ["The two paths differ in whether Si219–N246 changes, so some of the functionals' spread may come from that."], "conventions": "The reaction energy is the end's less the start's. Each is this route's own local minimum, with the reactants or the products side by side, and their lowest form can lie well under it. Atoms keep their numbers in the clean stack, but for added ones and the site's own H, which follow those, and z runs across the layers. Each near atom is given in one periodic image, so a bond may cross the cell's edge. An IAO charge is an atom's charge in our DFT code's intrinsic atomic orbitals. This thin cell's gap is wider than the bulk's, so it can hold a carrier on atoms that it would leave in a thick layer.", "bonds_in_HSE06": {"broken": ["Si219–N246", "Si219–H293"], "formed": ["N246–H293"]}, "barrier_eV": {"HSE06": 3.11, "HISS": 3.28, "r²SCAN": 3.05}, "reverse_barrier_eV": {"HSE06": 1.34, "HISS": 1.41, "r²SCAN": 1.2}, "reaction_energy_eV": {"HSE06": 1.77, "HISS": 1.87, "r²SCAN": 1.85}, "agreement_of_the_functionals": {"spread_of_the_barrier": "0.23 eV, or 7% of HSE06's barrier", "all_give_the_reaction_energy_one_sign": true}, "paths": {"HSE06": {"distance_along_it_angstrom": [0.0, 0.7, 1.29, 2.0, 2.62, 3.21, 3.79], "uncorrected_energy_eV": [0.0, 0.21, 1.36, 3.12, 2.14, 1.88, 1.78], "lengths_angstrom": {"Si219–N246": [1.79, 1.8, 2.04, 2.43, 2.73, 2.58, 2.27], "Si219–H293": [1.47, 1.46, 1.44, 1.54, 2.03, 2.31, 2.33], "N246–H293": [2.64, 2.45, 2.07, 1.47, 1.03, 1.03, 1.05]}}, "r²SCAN": {"distance_along_it_angstrom": [0.0, 0.6, 1.34, 1.99, 2.58, 3.28, 3.81], "uncorrected_energy_eV": [0.0, 0.14, 1.57, 3.06, 2.26, 1.95, 1.85], "lengths_angstrom": {"Si219–H293": [1.47, 1.47, 1.43, 1.54, 1.98, 2.29, 2.31], "N246–H293": [2.64, 2.5, 2.03, 1.49, 1.04, 1.03, 1.05]}}}, "hydrogen's_vibrations_in_r²SCAN": {"moving_atoms_with_all_others_held": ["H293"], "harmonic_modes_per_cm": {"start": [758, 803, 2245], "top": ["1185i", 718, 1904], "end": [1104, 1255, 2743]}, "zero_point_energy_to_add_eV": {"barrier": {"H": -0.073, "D": -0.052}, "reverse_barrier": {"H": -0.154, "D": -0.109}, "reaction_energy": {"H": 0.08, "D": 0.057}}}, "rates": {"about": "Estimates as (kT/h) exp(−barrier/kT), with any zero-point term above, and with no entropy or tunnelling. They are for atoms that already lie as at that end, so the supply of a reactant isn't in them. A barrier under 0.15 eV has none, nor has a path with no top between its ends, or an end that is held or that lies over a dip. The isotope ratio is from the harmonic partition functions of the modes above. An error of 0.1 eV is a factor of 18 at 125 °C, and of 6 at 400 °C.", "forward at 125 °C": {"log10_per_second": {"HSE06": -25.5, "HISS": -27.7, "r²SCAN": -24.8}, "spread_in_decades": 2.9, "rate_over_that_with_D_for_every_moving_H": 2.0}, "forward at 400 °C": {"log10_per_second": {"HSE06": -9.6, "HISS": -10.9, "r²SCAN": -9.1}, "spread_in_decades": 1.8, "rate_over_that_with_D_for_every_moving_H": 1.7}, "reverse at 125 °C": {"log10_per_second": {"HSE06": -2.1, "HISS": -3.0, "r²SCAN": -0.3}, "spread_in_decades": 2.7, "rate_over_that_with_D_for_every_moving_H": 3.6}, "reverse at 400 °C": {"log10_per_second": {"HSE06": 4.3, "HISS": 3.7, "r²SCAN": 5.3}, "spread_in_decades": 1.6, "rate_over_that_with_D_for_every_moving_H": 2.2}}, "electrons_in_HSE06": {"gap of GaN, eV": 3.21, "start": {"iao_charges": {"H293": -0.13, "Si219": 1.23, "Si189": 1.47, "Si167": 1.26, "N246": -1.06}}, "top": {"iao_charges": {"H293": 0.13, "Si219": 0.98, "Si189": 1.47, "Si167": 1.26, "N246": -1.05}, "localised orbitals over the valence edge of GaN": [{"eV": -0.08, "spin": "both", "filling": 1.0, "largest_shares": {"N246": 0.2, "Si219": 0.15, "H293": 0.1, "N173": 0.05}}, {"eV": 3.46, "spin": "both", "filling": 0.0, "largest_shares": {"Si219": 0.28, "N246": 0.09, "H293": 0.09, "N10": 0.05}}]}, "end": {"iao_charges": {"H293": 0.29, "Si219": 0.67, "Si189": 1.47, "Si167": 1.26, "N246": -0.93}, "localised orbitals over the valence edge of GaN": [{"eV": 0.59, "spin": "both", "filling": 1.0, "largest_shares": {"Si219": 0.52, "N10": 0.08}}]}}, "ends_in_HSE06": {"start": [{"atom": "H293", "bonds_angstrom": {"Si219": 1.471}}, {"atom": "Si219", "bonds_angstrom": {"H293": 1.471, "N244": 1.774, "N246": 1.787, "N10": 1.791}, "bond_angles_degrees": [98.6, 107.7, 108.7, 110.0, 111.4, 119.9]}, {"atom": "Si189", "bonds_angstrom": {"N257": 1.7, "N235": 1.735, "N177": 1.809, "N273": 1.845}, "bond_angles_degrees": [93.1, 99.8, 110.6, 114.4, 117.7, 118.1]}, {"atom": "Si167", "bonds_angstrom": {"H168": 1.473, "N259": 1.733, "N8": 1.799, "N5": 1.834}, "bond_angles_degrees": [95.8, 109.0, 109.1, 110.4, 112.4, 119.5]}, {"atom": "N246", "bonds_angstrom": {"Si219": 1.787, "Si209": 1.795, "Si230": 1.831}, "bond_angles_degrees": [109.6, 116.6, 133.0]}], "end": [{"atom": "H293", "bonds_angstrom": {"N246": 1.048}}, {"atom": "Si219", "bonds_angstrom": {"N244": 1.823, "N10": 1.825}, "bond_angles_degrees": [96.3]}, {"atom": "Si189", "bonds_angstrom": {"N257": 1.702, "N235": 1.731, "N177": 1.817, "N273": 1.84}, "bond_angles_degrees": [93.6, 98.9, 110.6, 113.9, 118.0, 118.7]}, {"atom": "Si167", "bonds_angstrom": {"H168": 1.473, "N259": 1.728, "N8": 1.794, "N5": 1.84}, "bond_angles_degrees": [95.8, 108.8, 108.9, 110.8, 112.8, 119.1]}, {"atom": "N246", "bonds_angstrom": {"H293": 1.048, "Si209": 1.82, "Si230": 1.861}, "bond_angles_degrees": [93.5, 96.6, 119.4]}]}, "near_atoms_in_HSE06_angstrom": {"start": {"H293": [-0.87, -1.11, 0.21], "N246": [0.91, 0.83, 0.39], "Si219": [0.42, -0.83, 0.85], "Si230": [0.05, 2.18, -0.5], "N252": [-1.14, 1.67, -1.71], "N244": [1.54, -2.18, 0.58], "H174": [-0.69, 2.23, 1.86], "N10": [0.23, -0.98, 2.62], "Si209": [2.67, 1.04, 0.65], "N279": [2.21, -0.26, -1.92], "N260": [1.25, 2.6, -1.64], "Si233": [1.91, 1.33, -2.59], "Ga26": [-1.17, 0.18, 3.29], "Si210": [1.33, -1.28, -3.03], "N254": [3.62, -0.37, 0.32], "Si189": [-1.98, -1.44, -2.74], "N173": [-0.46, 3.53, 0.38], "N235": [-2.17, -2.69, -1.57], "N3": [2.62, 1.21, 2.47], "N273": [-3.26, -0.36, -1.96], "Si192": [3.21, -1.84, 1.08], "Ga28": [2.0, -0.52, 3.38], "N8": [-3.02, -0.32, 2.69], "N175": [3.52, 2.16, -0.43], "Si190": [3.94, -0.54, -1.4], "Si195": [-3.65, -1.79, -1.05], "Ga25": [-0.2, -2.88, 3.22], "Si167": [-4.31, -0.11, 1.45]}, "top, those over 0.1 Å from the start": {"H293": [0.0, 0.0, 0.0], "N246": [0.9, 1.09, 0.41], "Si219": [0.27, -1.19, 0.95], "Si230": [0.07, 2.35, -0.5], "N244": [1.56, -2.28, 0.64], "H174": [-0.67, 2.1, 1.86], "N10": [0.22, -1.07, 2.69], "N260": [1.25, 2.69, -1.69], "N173": [-0.44, 3.69, 0.37], "Ga25": [-0.2, -2.99, 3.29]}, "end, those over 0.1 Å from the start": {"H293": [1.14, 0.33, -0.59], "N246": [0.95, 0.88, 0.28], "Si219": [0.09, -1.14, 0.88], "Si230": [0.04, 2.28, -0.53]}}, "other_routes_in_r²SCAN": ["Its top lies 0.14 eV under the given one's, and in it N177–Si223 also forms."], "run_times": ["r²SCAN relaxation in our DFT code (292 atoms): 60 s on 16 vCPUs (AMD EPYC).", "r²SCAN single point with a search for lower states in our DFT code, 2 runs (292 atoms): 124 to 1,732 s each on 16 vCPUs (AMD EPYC, Intel Xeon).", "sketches of the reaction's routes from a model of springs: 4 s on 2 vCPUs (AMD EPYC).", "searches for saddles and their ends with a learned potential, and not DFT (292 atoms): 87 s on one shared H100.", "r²SCAN single point in our DFT code, 4 runs (292 atoms): 50 to 106 s each on 16 vCPUs (AMD EPYC, AMD EPYC 9R45, Intel Xeon, Intel Xeon 6975P-C).", "r²SCAN relaxation of a reaction's end in our DFT code, 8 runs (292 atoms): 95 to 242 s each on 16 vCPUs (AMD EPYC, Intel Xeon).", "r²SCAN elastic band in our DFT code, 2 runs (292 atoms): 1,374 to 1,447 s each on 16 vCPUs (Intel Xeon).", "r²SCAN single point with a search for lower states in our DFT code, 2 runs (292 atoms): 13 to 22 s each on one H100.", "HSE06 relaxation in our DFT code (292 atoms): 520 s on 16 vCPUs (AMD EPYC).", "HSE06 single point with a search for lower states in our DFT code (292 atoms): 599 s on 32 vCPUs (AMD EPYC).", "HSE06 relaxation of a reaction's end in our DFT code, 2 runs (292 atoms): 17 to 24 s each on one H100.", "HSE06 elastic band in our DFT code (292 atoms): 101 s on one H100.", "HSE06 single point with a search for lower states in our DFT code, 3 runs (292 atoms): 38 to 44 s each on one H100.", "HISS single point with a search for lower states in our DFT code, 3 runs (292 atoms): 55 to 65 s each on one H100.", "HISS single point with a search for lower states in our DFT code (292 atoms): 620 s on 32 vCPUs (AMD EPYC).", "r²SCAN displacements of hydrogen in our DFT code, 3 runs (292 atoms): 312 to 459 s each on 16 vCPUs (AMD EPYC, Intel Xeon)."]}